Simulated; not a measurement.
{"layers_of": "NH", "formula": "HN", "series": "Only the coverage changes.", "face": "Ti₅Si₃(0001)", "about": "Part of a network of reactions for the thermal atomic layer deposition of Ti5Si3 on itself. The slab was cut from the crystal at rev-vdW-DF2's lattice (a = 7.444, c = 5.105 Å), and is 7.7 Å thick, with its lowest 53% of atoms held and Si and Ti outermost. In rev-vdW-DF2 it had the lowest surface energy of 13 endings of 3 low-index faces that aren't polar, each in its smallest cell, at chemical potentials midway between those of the film's equilibria with its two neighbouring solids. It's a magnet in rev-vdW-DF2, with up to 0.3 μB on an atom, and the learned potentials that proposed its structures take no spin. In rev-vdW-DF2's tests of this slab with Cl, CO and an adatom, a finer k-mesh than the energies' moved an energy of adsorption by up to 0.005 eV (0.2%), and more held layers by 0.08 eV (3.8%), where the percentages are of those energies' mean size. The moments lie in the slab's held underside, and the calculated crystal has none. They vary by a few μB a cell with the method and the k-mesh, at little cost in energy. r²SCAN+rVV10 would make the clean slab a stronger magnet, and 10 meV an atom lower than without spin, but that state isn't used.", "method": "Plane-wave PAW DFT in our DFT code. rev-vdW-DF2 made the structures and vibrations, from starts that learned potentials proposed, and r²SCAN+rVV10, optB88-vdW and RPBE are single points on those structures. optB88-vdW is close kin to rev-vdW-DF2, so their agreement shows little. RPBE has no dispersion, so it binds large fragments too weakly, to the slab and to each other. A star marks what is adsorbed. Energies are electronic, with no zero-point energy unless they say so. PET-MAD ran with D3 dispersion. The slab is Ti54Si36, with its lowest 48 atoms held, in a cell of 1.44 nm² by 25 Å, with a dipole correction. Its k-mesh is 2×2 shifted for structures and 3×3 shifted for energies, which are extrapolated from a Gaussian smearing of 0.2 eV. Each energy had a search for lower electronic states. rev-vdW-DF2's also tested for a magnet, and the other methods have spin only where it found one. Each layer is the lowest that was found with every copy whole and touching the slab, and with no atom of the slab over about 1.8 Å from its site. It has to repeat with the cell, so an order that doesn't fit is missed. Copies may not come within bonding distance, of about 1.25 single bonds, except by metal, Si or B atoms, or as bare P. Nothing here tests a layer against breaking up, or against a compound of the film.", "known_errors": ["Against 9 binding energies of H, O and small molecules on Ru, Rh and Ir, derived from measurements, the mean absolute error was 0.33 eV (29% of the mean size) in rev-vdW-DF2, 0.49 (43%) in r²SCAN+rVV10, 0.33 (29%) in optB88-vdW and 0.29 (25%) in RPBE. In rev-vdW-DF2, all of them were too strong. RPBE's error is mostly that of NH₃ and two alkanes, which it binds too weakly or not at all. In rev-vdW-DF2, 7 differences between them of over 0.2 eV (0.61 on average) were 25% off, and 100% had the right sign. So rev-vdW-DF2 missed our pass mark (0.2 eV and 25%, with differences under 50% off and 85% right in sign). Trends between faces are barely tested. No measured case had a halogen, a precursor or a large ligand, or was on Mo or a compound.", "Against the 7 densest layers seen in vacuum on Ru and Rh, the mean absolute error was 0.10 of a layer (17% of the mean size) in rev-vdW-DF2, 0.14 (23%) in r²SCAN+rVV10, 0.10 (17%) in optB88-vdW and 0.08 (14%) in RPBE. Ours end where one more molecule binds by under 30 kT, partly at assumed temperatures, and Cl's and Br's were 56% and 31% too dense in rev-vdW-DF2, though slow sticking may limit the measured ones. Against 2 measured falls of binding with coverage on Ru, the mean absolute error was 0.18 eV (41% of the mean size) in rev-vdW-DF2, 0.15 (34%) in r²SCAN+rVV10, 0.18 (40%) in optB88-vdW and 0.07 (16%) in RPBE. So rev-vdW-DF2 met our pass mark (20% in the layers, and 0.2 eV and 50% in the falls). No measured case was of a large ligand, or on Mo or a compound.", "For 42 random fragments and faces, a search twice as long from another seed differed by 0.010 eV a copy on average over 216 counts (4% of their mean change with coverage), and 0.24 at worst, where no atom of the slab had moved by over 0.8 Å. Where one had, it was 0.037 eV a copy on average over 69 counts (11% of their mean change with coverage), and 0.23 at worst.", "In 54 random cases with no spin in the narrower cells, VASP's r²SCAN+rVV10 gave the changes in a copy's mean energy with coverage within 0.011 eV of this program's on average (2.4% of their mean size), and 0.05 eV at worst."], "search": "At each count the learned potential PET-MAD began 80 to 112 relaxations, of ordered and random arrangements and of changes to the lowest. Another learned potential also ranked the lowest, with short anneals. DFT relaxed up to 4 of each count, and a lower one may exist.", "reaction": "NH3(g) → NH* + H2(g)", "how_to_read": "A further copy's energy is the mean for those added since the row before. Structures have z from the clean slab's highest atom. Distances between copies leave out H. Only the last listed copy vibrates, with everything else still, and it needn't be a typical one.", "clean_face_in_rev-vdW-DF2": {"sides_Å": [[12.89, 0.0], [-6.45, 11.17]], "repeats_of_its_smallest_cell": 3, "work_function_eV": 4.54, "highest_atoms_Å": "Ti 4.30 7.44 -1.13; Ti 4.30 0.00 -1.13; Ti -2.15 3.72 -1.13; Ti 2.15 3.72 -1.13; Ti -4.30 7.44 -1.14; Ti 8.60 0.00 -1.13; Ti 0.00 5.57 -0.20; Ti 6.45 9.29 -0.20; Ti 6.45 1.84 -0.20; Ti 4.82 4.66 -0.20; Ti -1.62 8.38 -0.20; Ti 11.27 0.94 -0.21; Ti 1.63 8.38 -0.20; Ti 1.63 0.94 -0.20; Ti 8.08 4.66 -0.20; Si 0.00 2.87 0.00; Si 6.45 6.60 0.00; Si 0.00 10.32 0.00; Si 2.49 6.01 0.00; Si -3.96 9.73 0.00; Si 8.94 2.28 0.00; Si 3.96 9.73 0.00; Si 3.96 2.28 0.00; Si -2.49 6.01 0.00"}, "layers": [{"copies": 1, "per_nm²": 0.7, "each_further_copy_eV": {"rev-vdW-DF2": -2.04, "r²SCAN+rVV10": -2.1, "optB88-vdW": -2.06, "RPBE": -1.42, "range": "0.68 eV, 36% of their mean size (0.06 eV without RPBE)", "signs": "agree"}, "in_rev-vdW-DF2": {"copies_by_their_bonds": {"N to 3 Ti": 1}, "bonds_to_the_slab_Å": {"N–Ti": "2.02 to 2.03"}, "work_function_eV": 4.32, "moment_of_the_cell_μB": {"clean": 2.07, "with_it": 2.84}, "largest_move_of_a_slab_atom_Å": 0.24, "the_last_copy's_wavenumbers_cm-1": "317 322 443 514 516 3299", "structure_Å": "N 12.90 0.00 0.84; H 12.90 0.00 1.87"}}, {"copies": 3, "per_nm²": 2.1, "each_further_copy_eV": {"rev-vdW-DF2": -1.85, "r²SCAN+rVV10": -1.9, "optB88-vdW": -1.87, "RPBE": -1.23, "range": "0.67 eV, 39% of their mean size (0.05 eV without RPBE)", "signs": "agree"}, "mean_of_all_copies_eV": {"rev-vdW-DF2": -1.91, "r²SCAN+rVV10": -1.97, "optB88-vdW": -1.93, "RPBE": -1.3}, "in_rev-vdW-DF2": {"copies_by_their_bonds": {"N to 3 Ti": 3}, "bonds_to_the_slab_Å": {"N–Ti": "1.99 to 2.09"}, "to_the_nearest_other_copy_Å": "7.44", "work_function_eV": 3.83, "moment_of_the_cell_μB": {"clean": 2.07, "with_it": 1.14}, "largest_move_of_a_slab_atom_Å": 0.24, "the_last_copy's_wavenumbers_cm-1": "259 366 446 514 519 3307", "structure_Å": "N 6.55 3.67 0.89; H 6.54 3.67 1.92; N -6.35 11.11 0.89; H -6.35 11.12 1.92; N 0.10 7.39 0.89; H 0.09 7.39 1.92"}}, {"copies": 4, "per_nm²": 2.8, "each_further_copy_eV": {"rev-vdW-DF2": -0.82, "r²SCAN+rVV10": -0.83, "optB88-vdW": -0.89, "RPBE": -0.35, "range": "0.54 eV, 75% of their mean size (0.07 eV without RPBE)", "signs": "agree"}, "mean_of_all_copies_eV": {"rev-vdW-DF2": -1.64, "r²SCAN+rVV10": -1.68, "optB88-vdW": -1.67, "RPBE": -1.06}, "in_rev-vdW-DF2": {"copies_by_their_bonds": {"N to 3 Ti": 2, "N to 1 Si and 2 Ti": 2}, "bonds_to_the_slab_Å": {"N–Si": "1.81", "N–Ti": "2.01 to 2.10"}, "to_the_nearest_other_copy_Å": "2.80 to 6.73", "work_function_eV": 3.69, "moment_of_the_cell_μB": {"clean": 2.07, "with_it": 1.18}, "largest_move_of_a_slab_atom_Å": 0.2, "the_last_copy_is_bonded": "N to 1 Si and 2 Ti", "the_last_copy's_wavenumbers_cm-1": "334 389 565 592 725 3379", "structure_Å": "N 12.93 0.01 0.85; H 12.92 0.01 1.88; N 6.36 5.29 1.07; H 6.38 5.31 2.09; N -0.02 7.43 0.88; H 0.01 7.44 1.91; N 7.76 2.86 1.07; H 7.79 2.87 2.09"}}, {"copies": 6, "per_nm²": 4.2, "each_further_copy_eV": {"rev-vdW-DF2": -0.68, "r²SCAN+rVV10": -0.68, "optB88-vdW": -0.74, "RPBE": -0.17, "range": "0.57 eV, 100% of their mean size (0.06 eV without RPBE)", "signs": "agree"}, "mean_of_all_copies_eV": {"rev-vdW-DF2": -1.32, "r²SCAN+rVV10": -1.35, "optB88-vdW": -1.36, "RPBE": -0.76}, "in_rev-vdW-DF2": {"copies_by_their_bonds": {"N to 1 Si and 2 Ti": 5, "N to 3 Ti": 1}, "bonds_to_the_slab_Å": {"N–Si": "1.78 to 1.81", "N–Ti": "2.00 to 2.10"}, "to_the_nearest_other_copy_Å": "2.76 to 5.92", "work_function_eV": 3.45, "moment_of_the_cell_μB": {"clean": 2.07, "with_it": 0.91}, "largest_move_of_a_slab_atom_Å": 0.23, "the_last_copy_is_bonded": "N to 1 Si and 2 Ti", "the_last_copy's_wavenumbers_cm-1": "347 364 606 611 723 3378", "structure_Å": "N -5.14 10.32 1.05; H -5.14 10.34 2.08; N 6.44 5.36 1.06; H 6.44 5.40 2.08; N 5.02 2.90 1.08; H 5.00 2.88 2.10; N -0.08 1.55 1.05; H -0.06 1.54 2.08; N 0.03 7.46 0.82; H 0.02 7.44 1.85; N 7.86 2.90 1.06; H 7.90 2.88 2.08"}}, {"copies": 9, "per_nm²": 6.3, "each_further_copy_eV": {"rev-vdW-DF2": -0.51, "r²SCAN+rVV10": -0.53, "optB88-vdW": -0.57, "RPBE": 0.03, "range": "0.60 eV, 146% of their mean size (0.06 eV without RPBE)", "signs": "too near zero to tell"}, "mean_of_all_copies_eV": {"rev-vdW-DF2": -1.05, "r²SCAN+rVV10": -1.08, "optB88-vdW": -1.1, "RPBE": -0.5}, "in_rev-vdW-DF2": {"copies_by_their_bonds": {"N to 1 Si and 2 Ti": 9}, "bonds_to_the_slab_Å": {"N–Si": "1.75 to 1.82", "N–Ti": "1.97 to 2.15"}, "to_the_nearest_other_copy_Å": "2.72 to 2.78", "work_function_eV": 3.1, "moment_of_the_cell_μB": {"clean": 2.07, "with_it": 1.01}, "largest_move_of_a_slab_atom_Å": 0.22, "the_last_copy's_wavenumbers_cm-1": "313 529 556 622 808 3409", "structure_Å": "N 0.00 9.07 1.03; H 0.00 9.07 2.05; N 5.15 2.85 1.03; H 5.13 2.87 2.05; N 5.03 10.27 1.06; H 4.98 10.29 2.09; N 1.39 6.66 1.07; H 1.37 6.72 2.10; N 6.55 5.25 1.03; H 6.52 5.26 2.05; N 0.01 1.46 1.04; H 0.07 1.36 2.06; N -1.50 6.69 1.05; H -1.59 6.70 2.07; N -5.02 10.26 1.06; H -4.97 10.27 2.08; N -0.95 4.05 0.67; H -1.53 3.91 1.50"}}, {"copies": 12, "per_nm²": 8.3, "each_further_copy_eV": {"rev-vdW-DF2": -0.57, "r²SCAN+rVV10": -0.6, "optB88-vdW": -0.63, "RPBE": 0.02, "range": "0.65 eV, 143% of their mean size (0.06 eV without RPBE)", "signs": "too near zero to tell"}, "mean_of_all_copies_eV": {"rev-vdW-DF2": -0.93, "r²SCAN+rVV10": -0.96, "optB88-vdW": -0.98, "RPBE": -0.37}, "in_rev-vdW-DF2": {"copies_by_their_bonds": {"N to 1 Si and 2 Ti": 12}, "bonds_to_the_slab_Å": {"N–Si": "1.75 to 1.79", "N–Ti": "1.97 to 2.16"}, "to_the_nearest_other_copy_Å": "2.76 to 2.78", "mean_bader_charge_e": -1.32, "work_function_eV": 2.85, "moment_of_the_cell_μB": {"clean": 2.07, "with_it": 1.32}, "largest_move_of_a_slab_atom_Å": 0.29, "the_last_copy's_wavenumbers_cm-1": "304 534 551 622 809 3401", "structure_Å": "N 3.44 0.87 0.70; H 3.88 0.44 1.51; N -0.03 1.42 1.05; H 0.02 1.26 2.06; N 4.99 10.22 1.05; H 4.93 10.29 2.07; N -1.60 6.71 1.07; H -1.72 6.67 2.08; N -0.09 9.18 1.05; H 0.00 9.20 2.07; N 6.61 5.47 1.07; H 6.63 5.60 2.08; N 5.24 2.99 1.05; H 5.35 3.11 2.06; N -0.96 4.03 0.70; H -1.56 3.86 1.51; N 1.24 6.76 1.05; H 1.08 6.80 2.06; N 7.99 2.93 1.05; H 7.96 2.84 2.07; N -5.01 10.15 1.07; H -4.91 10.06 2.08; N 3.97 6.26 0.70; H 4.13 6.87 1.51"}}, {"copies": 15, "per_nm²": 10.4, "each_further_copy_eV": {"rev-vdW-DF2": -0.15, "r²SCAN+rVV10": -0.17, "optB88-vdW": -0.2, "RPBE": 0.54, "range": "0.74 eV, 279% of their mean size (0.05 eV without RPBE)", "signs": "differ, but only by RPBE's"}, "mean_of_all_copies_eV": {"rev-vdW-DF2": -0.77, "r²SCAN+rVV10": -0.8, "optB88-vdW": -0.82, "RPBE": -0.19}, "in_rev-vdW-DF2": {"copies_by_their_bonds": {"N to 1 Si and 2 Ti": 15}, "bonds_to_the_slab_Å": {"N–Si": "1.71 to 1.80", "N–Ti": "1.94 to 2.31"}, "to_the_nearest_other_copy_Å": "2.56 to 2.82", "mean_bader_charge_e": -1.32, "work_function_eV": 2.58, "moment_of_the_cell_μB": {"clean": 2.07, "with_it": 1.19}, "largest_move_of_a_slab_atom_Å": 0.49, "the_last_copy's_wavenumbers_cm-1": "306 518 572 594 754 3400", "structure_Å": "N -5.00 10.14 1.04; H -4.91 9.99 2.05; N 6.57 5.50 1.07; H 6.57 5.57 2.09; N 9.83 4.74 0.74; H 10.13 4.32 1.62; N -1.42 6.97 1.15; H -1.32 7.03 2.16; N 4.99 10.09 1.03; H 4.90 10.09 2.05; N 3.97 6.19 0.64; H 4.15 6.81 1.44; N 3.58 0.69 0.73; H 3.98 0.24 1.55; N 7.86 2.95 0.99; H 7.87 2.94 2.02; N -0.08 1.44 1.04; H -0.10 1.50 2.06; N 0.01 9.35 1.06; H 0.06 9.40 2.08; N -0.46 4.22 0.54; H -0.79 4.20 1.51; N 5.20 3.07 1.12; H 5.44 3.11 2.12; N 9.53 0.81 0.62; H 9.06 0.40 1.43; N 1.34 6.86 1.07; H 1.27 6.82 2.09; N 2.30 2.90 0.61; H 2.14 3.25 1.56"}}, {"copies": 18, "per_nm²": 12.5, "mean_of_all_copies_eV": {"rev-vdW-DF2": -0.66, "r²SCAN+rVV10": -0.7, "optB88-vdW": -0.72, "RPBE": -0.09}, "in_rev-vdW-DF2": {"copies_by_their_bonds": {"N to 1 Si and 2 Ti": 16, "N to 1 Si and 1 Ti": 1, "N to 2 Si": 1}, "bonds_to_the_slab_Å": {"N–Si": "1.72 to 1.79", "N–Ti": "1.93 to 2.28"}, "to_the_nearest_other_copy_Å": "2.53 to 2.76", "mean_bader_charge_e": -1.32, "work_function_eV": 2.8, "moment_of_the_cell_μB": {"clean": 2.07, "with_it": 1.23}, "largest_move_of_a_slab_atom_Å": 1.61, "the_last_copy_is_bonded": "N to 2 Si", "the_last_copy's_wavenumbers_cm-1": "277 411 597 648 933 3433", "structure_Å": "N 1.35 6.66 0.93; H 1.34 6.70 1.95; N 3.21 4.76 0.60; H 2.92 4.52 1.54; N 2.59 9.18 1.89; H 2.29 9.44 2.84; N 6.36 5.27 1.19; H 6.37 4.87 2.13; N 5.17 10.32 1.28; H 5.66 10.58 2.15; N 7.22 7.95 0.73; H 7.70 8.15 1.62; N -0.05 9.00 1.09; H -0.07 9.11 2.11; N 5.13 2.89 0.98; H 5.08 2.88 2.00; N 9.41 0.61 0.54; H 9.11 0.11 1.38; N 8.90 6.05 0.67; H 8.75 6.39 1.62; N -5.07 10.56 0.95; H -5.09 10.50 1.97; N -1.31 6.44 1.09; H -1.25 6.39 2.11; N 2.46 2.30 0.66; H 2.29 2.75 1.56; N -3.02 8.66 0.47; H -3.15 8.48 1.48; N -0.15 1.77 1.04; H -0.03 1.85 2.05; N 7.83 2.87 1.06; H 7.74 2.95 2.08; N 5.32 0.30 0.53; H 4.88 0.20 1.45; N 5.00 7.61 2.29; H 4.41 7.04 2.89"}}, {"copies": 21, "per_nm²": 14.6, "mean_of_all_copies_eV": {"rev-vdW-DF2": -0.57, "r²SCAN+rVV10": -0.6, "optB88-vdW": -0.65, "RPBE": 0.0}, "in_rev-vdW-DF2": {"copies_by_their_bonds": {"N to 1 Si and 2 Ti": 16, "N to 2 Si": 2, "N to 1 Si and 3 Ti": 1, "N to 1 Si and 1 Ti": 1, "N to 2 Si and 1 Ti": 1}, "bonds_to_the_slab_Å": {"N–Si": "1.71 to 1.85", "N–Ti": "1.90 to 2.49"}, "to_the_nearest_other_copy_Å": "2.56 to 2.87", "mean_bader_charge_e": -1.35, "work_function_eV": 2.72, "moment_of_the_cell_μB": {"clean": 2.07, "with_it": 2.09}, "largest_move_of_a_slab_atom_Å": 1.6, "the_last_copy_is_bonded": "N to 2 Si and 1 Ti", "the_last_copy's_wavenumbers_cm-1": "355 516 554 711 909 3333", "structure_Å": "N 1.44 6.59 0.92; H 1.51 6.60 1.94; N 3.23 4.53 0.40; H 3.02 4.12 1.33; N 2.54 9.51 0.67; H 2.28 9.84 1.61; N 6.27 5.24 0.97; H 6.29 5.12 1.99; N 5.29 10.29 1.04; H 5.52 10.31 2.03; N 7.16 7.97 0.50; H 7.45 8.09 1.48; N 0.78 3.74 0.57; H 1.31 3.92 1.44; N -0.13 8.94 1.14; H -0.09 8.58 2.10; N 5.23 2.74 1.26; H 5.61 3.10 2.15; N 9.72 0.93 0.62; H 9.57 0.69 1.60; N 8.94 5.93 0.94; H 8.53 6.35 1.78; N -4.95 10.60 1.02; H -4.93 10.42 2.03; N -1.25 6.53 1.10; H -0.83 6.70 2.02; N 2.62 1.96 1.99; H 2.35 1.73 2.95; N 7.24 0.28 0.73; H 7.72 0.47 1.62; N -3.19 8.51 0.58; H -3.35 8.25 1.56; N -0.29 1.56 1.42; H -0.48 1.10 2.31; N 7.89 2.97 1.00; H 7.95 3.08 2.02; N 4.78 0.00 2.19; H 5.03 -0.01 3.18; N 11.03 3.97 2.08; H 11.18 4.08 3.08; N 4.53 7.54 0.68; H 3.94 7.08 1.38"}}], "denser_layers": "With 22 copies DFT's relaxations left no such layer: two copies came within bonding distance (2 starts). So the last row is where the search ended, and a real layer may saturate before or after it.", "whether_the_methods_agree_on_further_copies": {"margin_eV": 0.05, "on_each_member's_sign": {"agree": 4, "disagree": 1, "too_close_to_tell": 2}, "on_each_pair's_order": {"agree": 20, "disagree": 0, "too_close_to_tell": 1}}, "doubts": ["Some of these results are doubtful; see the notes after them."], "notes_on_the_results": {"doubts": ["The layer of 1 has no spin in r²SCAN+rVV10, which would make the slab a stronger magnet. Its energy includes rev-vdW-DF2's change with spin less the clean slab's, of -0.02 eV.", "The layer of 1 had the program's warning on its electronic state: unconfirmed state.", "The layer of 3 has no spin in r²SCAN+rVV10, which would make the slab a stronger magnet. Its energy includes rev-vdW-DF2's change with spin less the clean slab's, of 0.00 eV.", "The layer of 4 has no spin in r²SCAN+rVV10, which would make the slab a stronger magnet. Its energy includes rev-vdW-DF2's change with spin less the clean slab's, of 0.00 eV.", "The layer of 4 had the program's warning on its electronic state: unconfirmed state.", "The layer of 6 has no spin in r²SCAN+rVV10, which would make the slab a stronger magnet. Its energy includes rev-vdW-DF2's change with spin less the clean slab's, of 0.00 eV.", "The layer of 9 has no spin in r²SCAN+rVV10, which would make the slab a stronger magnet. Its energy includes rev-vdW-DF2's change with spin less the clean slab's, of 0.00 eV.", "The layer of 12 has no spin in r²SCAN+rVV10, which would make the slab a stronger magnet. Its energy includes rev-vdW-DF2's change with spin less the clean slab's, of 0.00 eV.", "The layer of 15 has no spin in r²SCAN+rVV10, which would make the slab a stronger magnet. Its energy includes rev-vdW-DF2's change with spin less the clean slab's, of 0.01 eV.", "The layer of 18 has no spin in r²SCAN+rVV10, which would make the slab a stronger magnet. Its energy includes rev-vdW-DF2's change with spin less the clean slab's, of 0.01 eV.", "The layer of 18 had the program's warning on its electronic state: unconfirmed state.", "The layer of 21 has no spin in r²SCAN+rVV10, which would make the slab a stronger magnet. Its energy includes rev-vdW-DF2's change with spin less the clean slab's, of -0.01 eV.", "The layer of 21 had the program's warning on its electronic state: unconfirmed state.", "With 18, 21 in the cell, atoms of the slab move by up to 1.6 Å, which the listed structures don't show. So those energies include a lifting of atoms or a rebuilding of the face, which wasn't searched for itself. They can lie several eV a cell above the lowest, so no further copy's energy is listed between such a row and the next."]}, "run_times": ["a search for a fragment's layers with the learned potential PET-MAD (138 atoms): 2,019 s on 16 vCPUs (Intel Xeon).", "anneals by molecular dynamics, and relaxations with a learned potential, and not DFT, 10 runs (92 to 134 atoms): 27 to 99 s each on one shared H100.", "relaxations with a learned potential, and not DFT, 10 runs (92 to 134 atoms): 1 to 4 s each on one shared H100.", "rev-vdW-DF2 relaxation of a slab in our DFT code, 36 runs (90 to 134 atoms): 319 to 5,423 s each on 16 vCPUs (AMD EPYC, Intel Xeon).", "rev-vdW-DF2 single point on a slab in our DFT code, with a search for lower electronic states, 15 runs (90 to 132 atoms): 38 to 9,352 s each on 16 vCPUs (AMD EPYC, Intel Xeon).", "r²SCAN+rVV10 single point on a slab in our DFT code, with a search for lower electronic states, 10 runs (90 to 132 atoms): 201 to 436 s each on 16 vCPUs (AMD EPYC, Intel Xeon).", "optB88-vdW single point on a slab in our DFT code, with a search for lower electronic states, 4 runs (90 to 98 atoms): 874 to 1,129 s each on 16 vCPUs (AMD EPYC, Intel Xeon).", "RPBE single point on a slab in our DFT code, with a search for lower electronic states, 4 runs (90 to 98 atoms): 749 to 2,325 s each on 16 vCPUs (AMD EPYC, Intel Xeon).", "rev-vdW-DF2 force constants of an adsorbate by finite differences in our DFT code, 9 runs (92 to 132 atoms): 522 to 1,633 s each on 16 vCPUs (AMD EPYC, Intel Xeon).", "rev-vdW-DF2 single point on a slab in our DFT code, with a search for lower electronic states, 6 runs (102 to 132 atoms): 992 to 2,566 s each on 32 vCPUs (AMD EPYC, Intel Xeon).", "optB88-vdW single point on a slab in our DFT code, with a search for lower electronic states, 6 runs (102 to 132 atoms): 391 to 890 s each on 32 vCPUs (AMD EPYC).", "RPBE single point on a slab in our DFT code, with a search for lower electronic states, 6 runs (102 to 132 atoms): 449 to 1,173 s each on 32 vCPUs (AMD EPYC, Intel Xeon)."]}